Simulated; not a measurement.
{"formula": "NaScVF6", "space_group": "P4_2nm", "property": "refractive index and optical absorption", "method": {"name": "r²SCAN+U by independent particles, moved to HSE06's gap, without excitons, local fields, phonons or spin–orbit coupling", "program": "dft", "known_error": "We have no test on magnets, and in our tests on 54 other crystals with direct gaps over 1.2 eV, it missed the refractive index measured below the gap by 3% on average."}, "notes": ["In a magnet one shift for all transitions is crude, and those within an ion's own shell, which colour many such crystals, are missing.", "The onsets share the error of HSE06's gap. In our tests on 44 magnetic insulators of 3d metals, HSE06 missed the measured gap, mostly an edge of absorption, by 0.7 eV on average, and was usually too wide.", "The remaining notes are on the crystal's structure and ground state.", "In our tests on five chlorides and bromides, the gap in r²SCAN with a U was up to 1.5 eV too narrow. We have tested no fluoride, whose gap may be several eV too narrow.", "r²SCAN+U can choose the wrong magnetic order, or give one to a crystal that really has none."], "caution": "The crystal's structure or ground state is in some doubt; see the notes after the results.", "structure": {"cell": {"a": 4.915, "c": 9.778}, "sites": [["Na", "2a", 0, 0, 0], ["Sc", "2a", 0, 0, 0.3335], ["V", "2a", 0, 0, 0.6688], ["F", "4c", 0.1824, 0.1824, 0.4963], ["F", "4c", 0.201, 0.201, 0.1841], ["F", "4c", 0.2088, 0.2088, 0.8231]], "relaxed_in": "r²SCAN+U (U = 1 eV on V)", "starting_structure": "a calculated one from the Alexandria database"}, "values": {"refractive_index_at_long_wavelengths": 1.49, "electronic_permittivity": 2.21, "refractive_index_at_589_nm": 1.5, "refractive_index_at_589_nm_by_polarisation": {"across c": 1.5, "along c": 1.51}, "birefringence_at_long_wavelengths": 0.016, "birefringence_at_589_nm": 0.013, "abbe_number": 38, "onset_of_direct_absorption_at_1_per_μm_eV": 3.85, "onset_above_band_gap_eV": 0.09, "onset_of_direct_absorption_at_10_per_μm_eV": 4.0, "direct_absorption_at_589_nm_per_μm": 0, "efficiency_of_an_ideal_solar_cell_0.5_μm_thick_by_direct_absorption_percent": 0.2}, "ground_state": {"method": "r²SCAN+U", "program": "dft", "energy_above_hull_meV_per_atom": 8, "magnetic_order": "ferromagnetic", "kind_of_order_is_decided_in_this_method": false}, "notes_on_the_results": {"notes": ["Every transition is moved up by 1.28 eV, which makes the least direct gap 3.76 eV, as in HSE06. That is also its band gap.", "The transition across r²SCAN+U's least direct gap, at Γ, is forbidden or nearly so: its Kane energy 2|p|²/m is under 0.01 eV. No transition at that point up to 3.0 eV higher has a mean Kane energy of 1 eV.", "Some polarisation reaches 1 per μm at 3.83 eV, and at 3.92 eV all of them do, a spread of 0.09 eV. By axis, it is first reached at 3.83 eV across c and 3.92 eV along c.", "Up to 11 eV, the mean ε₂, smoothed by 0.1 eV, has peaks of 1.2 at 4.1 eV and 2.2 at 9.5 eV.", "The remaining notes are on the crystal's structure and ground state.", "The magnetic order is undecided, since the lowest states are too close to rank with confidence.", "The gap depends on the order: in r²SCAN+U and on the same k-points, another state, with opposed spins and no net moment, has a gap that is 0.05 eV wider."]}, "run_times": {"this_property": ["HSE06 single point with band energies (18 atoms, 75 k-points, bands at 6 k-points, spin-polarised): 1.9 min on 16 vCPUs (Intel Xeon).", "r²SCAN+U single point with independent-particle optics (18 atoms, 192 k-points, 48-point k-mesh for the optics, 150 bands, k·p interpolation between the k-points, spin-polarised): 44 s on 16 vCPUs (Intel Xeon).", "r²SCAN+U single point with independent-particle optics (18 atoms, 192 k-points, 1 k-point for the optics, 46 empty bands, spin-polarised): 46 s on 16 vCPUs (Intel Xeon).", "Together these used 54 vCPU-minutes."]}}